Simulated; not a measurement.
{"formula": "NaCo2As3O10", "space_group": "P-1", "property": "magnetic ordering temperature, exchange couplings and magnons", "method": {"name": "r²SCAN+U (U = 2.3 eV on Co) fit to collinear orders' energies, with a classical Monte Carlo", "program": "The DFT code and UppASD 6.0.2", "known_error": "On oxides and fluorides with a U it was mostly too low, and came within a quarter of the measured ordering temperature for 7 of 9 in our first test but only 1 of 11 in a second, where it gave 0.1 to 2 times the measured one, and it was far too high for a ferromagnetic iodide."}, "notes": ["These values belong to the calculated collinear order, which may well not be the real one, and another order would have others.", "The couplings are from the energies of collinear orders, with the relaxed crystal held. 24 runs were made, in cells of up to 64 atoms. The k-meshes have 12 to 36 points.", "The model leaves out anisotropy, which can hold a collinear order against a small gain.", "The Curie–Weiss temperature is much rougher than an ordering temperature, and can have the wrong sign where couplings compete.", "A coupling's neighbours are the number of such pairs that an atom of its first site has, on average.", "With the same couplings, quantum spins S would have mean-field and Curie–Weiss temperatures (S + 1)/S times as large as these classical ones.", "With a U the couplings and magnons may still be too strong. Classical spins order too low, which can hide that in the temperature.", "An element's sites are numbered as they come in the structure.", "The remaining notes are on the crystal's structure and ground state.", "In our tests on oxides, the gap in r²SCAN with a U missed measured ones by 0.5 eV on average, and was about as often too wide as too narrow.", "r²SCAN+U can choose the wrong magnetic order, or give one to a crystal that really has none."], "caution": "Some of these results are doubtful; see the notes after them.", "values": {"neel_temperature_K": null, "mean_field_temperature_K": null, "curie_weiss_temperature_K": -10, "model_keeps_the_order": false, "magnon_bandwidth_meV": null, "mean_spins_with_what_they_induce_μB": {"Co1": 3.0, "Co2": 3.0}, "chief_couplings": [{"pair": "Co1–Co1", "distance_Å": 3.11, "neighbours": 1, "spins": "parallel", "J_meV": 2.91}, {"pair": "Co1–Co1", "distance_Å": 5.57, "neighbours": 1, "spins": "opposed", "J_meV": -0.72}, {"pair": "Co1–Co1", "distance_Å": 6.71, "neighbours": 1, "spins": "parallel", "J_meV": -0.27}, {"pair": "Co1–Co1", "distance_Å": 6.79, "neighbours": 2, "spins": "opposed", "J_meV": -0.95}, {"pair": "Co1–Co2", "distance_Å": 3.28, "neighbours": 1, "spins": "opposed", "J_meV": -0.86}, {"pair": "Co1–Co2", "distance_Å": 5.22, "neighbours": 1, "spins": "opposed", "J_meV": 0.08}, {"pair": "Co1–Co2", "distance_Å": 5.38, "neighbours": 1, "spins": "parallel", "J_meV": -0.22}, {"pair": "Co1–Co2", "distance_Å": 5.91, "neighbours": 1, "spins": "opposed", "J_meV": -0.29}, {"pair": "Co1–Co2", "distance_Å": 6.08, "neighbours": 1, "spins": "parallel", "J_meV": -0.1}, {"pair": "Co2–Co2", "distance_Å": 3.29, "neighbours": 1, "spins": "opposed", "J_meV": -0.68}, {"pair": "Co2–Co2", "distance_Å": 5.15, "neighbours": 1, "spins": "parallel", "J_meV": -0.29}, {"pair": "Co2–Co2", "distance_Å": 5.64, "neighbours": 1, "spins": "opposed", "J_meV": -1.58}]}, "structure": {"cell": {"a": 6.79, "b": 7.84, "c": 8.736, "alpha": 108.25, "beta": 108.26, "gamma": 100.17}, "sites": [["Na", "2i", 0.2452, 0.2019, 0.0514], ["Co", "2i", 0.0482, 0.851, 0.362], ["Co", "2i", 0.395, 0.67, 0.5616], ["As", "2i", 0.0415, 0.2435, 0.3294], ["As", "2i", 0.2653, 0.5729, 0.8792], ["As", "2i", 0.488, 0.1243, 0.7099], ["O", "2i", 0.0111, 0.0171, 0.2224], ["O", "2i", 0.0702, 0.698, 0.5224], ["O", "2i", 0.1024, 0.7189, 0.8599], ["O", "2i", 0.1251, 0.3768, 0.8761], ["O", "2i", 0.2297, 0.1006, 0.5863], ["O", "2i", 0.294, 0.384, 0.3922], ["O", "2i", 0.341, 0.7871, 0.3691], ["O", "2i", 0.4069, 0.5699, 0.7565], ["O", "2i", 0.4713, 0.7037, 0.0874], ["O", "2i", 0.4734, 0.0623, 0.2471]], "relaxed_in": "r²SCAN+U (U = 2.3 eV on Co)", "starting_structure": "a measured one from the Crystallography Open Database"}, "ground_state": {"method": "r²SCAN+U", "program": "dft", "energy_above_hull_meV_per_atom": 3, "magnetic_order": "antiferromagnetic"}, "notes_on_the_results": {"notes": ["They are fitted to E = −Σ J e·e over pairs of unit vectors, so a positive J favours parallel spins. There are 16 couplings, out to 6.8 Å, which take in those of longer bonds. Of the couplings, 4 are too small to tell from none, and taken as none. The fit has no separate term for one bond within that reach, at 6.79 Å, so its coupling is either missing or taken in by others. The fit misses the energies by 0.06 meV per spin, where those energies span 3.6 meV per spin. So large a misfit could hide weak couplings that matter, so the results are rough.", "All of one atom's couplings add up to: Co1 +6.01, Co2 +2.72 meV. In such a sum each counts as positive where it favours this order. In the model, parallel spins lie 3.5 meV per spin above this order, with the structure held.", "Cooled in UppASD, the model ends in another collinear order, 0.13 meV per spin below this order. That gain is 5.7% of the cooled state's energy. In that state the Co1–Co1 pairs at 6.71 Å that are parallel in this order have a mean cosine of −1.00.", "In a classical Monte Carlo (UppASD) the cooled state orders at 9.3 K, against 23 K in mean field. Since that state isn't the collinear order that was calculated, neither of its temperatures is given as a value."]}, "run_times": {"this_property": ["r²SCAN+U single point, 24 runs (spin-polarised): from 21 s (64 atoms, 12 k-points) to 88 s (32 atoms, 36 k-points) on 16 vCPUs (AMD EPYC), summing to 16 min.", "UppASD, classical Heisenberg Monte Carlo temperature scan with the model's ground state (8 spins and 36 couplings per cell, supercells of some thousands of spins): 29 s on 16 vCPUs (AMD EPYC).", "Together these used 4.5 vCPU-hours."]}}